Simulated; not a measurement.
{"formula": "NaVO3", "space_group": "Pnma", "property": "effective masses", "method": {"name": "r²SCAN without spin–orbit coupling or phonons, as the bare bands' conductivity masses, averaged over each edge's carriers at 300 K", "program": "The DFT code and BoltzTraP2 26.3.1"}, "notes": ["A carrier's mass is the harmonic mean over directions.", "The distance to the next band is the least at one k-point, among the states within 0.1 eV of the edge.", "Coordinates of k are in the reciprocal axes of the conventional cell.", "The remaining notes are on the crystal's structure and ground state.", "A real form can lie above another if it is made at high pressure or temperature. DFT can also misrank two forms, as r²SCAN puts rutile above anatase, and hcp Co above bcc.", "In a chromate or an alkali metal's vanadate, the gap in r²SCAN can be too wide, as four were by 15 to 23% in our tests."], "caution": "Some of these results are doubtful; see the notes after them.", "values": {"electron_mass_mₑ": 5.8, "electron_masses_by_direction_mₑ": {"along b": 2.4, "along c": 17, "along a": 25}, "electron_density_of_states_mass_mₑ": 10, "effective_density_of_conduction_states_at_300_K_per_cm3": 8.3e+20, "conduction_bottom_at": "near k = (0.12, 0.45, 0)", "distance_to_the_next_conduction_band_eV": 0.0, "hole_mass_mₑ": 9.0, "hole_masses_by_direction_mₑ": {"along b": 6.1, "along a": 8.7, "along c": 19}, "hole_density_of_states_mass_mₑ": 15, "effective_density_of_valence_states_at_300_K_per_cm3": 1.5e+21, "valence_top_at": "Γ", "distance_to_the_next_valence_band_eV": 0.0}, "structure": {"cell": {"a": 14.3, "b": 3.591, "c": 5.336}, "sites": [["Na", "4c", 0.1722, 0.25, 0.1171], ["V", "4c", 0.4142, 0.25, 0.0749], ["O", "4c", 0.0524, 0.25, 0.4997], ["O", "4c", 0.3152, 0.25, 0.9128], ["O", "4c", 0.3893, 0.25, 0.373]], "relaxed_in": "r²SCAN", "starting_structure": "a measured one from the Crystallography Open Database"}, "ground_state": {"method": "r²SCAN", "program": "dft", "energy_above_hull_meV_per_atom": 10, "magnetic_order": "none"}, "notes_on_the_results": {"notes": ["HSE06 puts the valence top near k = (0, 0.33, 0), so the holes' masses may differ from these.", "A check of the slopes at some points suggests that the interpolation makes the holes about 10% too heavy.", "The remaining notes are on the crystal's structure and ground state.", "The crystal lies 10 meV per atom above another structure of this formula, one from the Materials Project in space group C2/c."], "on_the_method": {"known_error": "We have no test on bands as narrow as its electrons' and holes', whose masses depend strongly on the functional, and whose real carriers often hop as small polarons."}}, "run_times": {"this_property": ["r²SCAN single point with band energies, 5 runs (20 atoms, 40 k-points): from 8 s (bands at 52 k-points) to 23 s (bands at 320 k-points) on 16 vCPUs (AMD EPYC), summing to 79 s.", "r²SCAN single point with band energies (20 atoms, 40 k-points, bands at 2 k-points): 7 s on 4 vCPUs (AMD EPYC).", "BoltzTraP2, band interpolation and Boltzmann transport (20 atoms, 12 bands, 527 irreducible k-points): 6 s on 4 vCPUs (Intel Xeon).", "Together these used 22 vCPU-minutes."]}}